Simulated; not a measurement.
{"formula": "SrCaB5O9Cl·H2O", "space_group": "P1", "property": "lattice thermal conductivity", "of": {"temperature_K": 600}, "method": {"name": "the phonons' Boltzmann equation with three-phonon, four-phonon and isotope scattering, and wave-like tunnelling between branches, on forces from r²SCAN", "program": "The DFT code, phono3py 4.13 and FourPhonon 1.3, with our own scripts for the force constants", "known_error": "In our tests near 300 K, some in PBEsol, crystals that were too anharmonic for this method or had imaginary modes came out at 0.3 to 4 times the measured value."}, "notes": ["Sr and Ca are ordered here on sites with like surroundings, over which a real sample may mix them at random. The conductivity is the ordered model's. Scattering by disorder is left out, so the disordered alloy's may be several times lower, above all where it mixes unlike masses.", "Wavevectors q are in the reciprocal axes of the conventional cell.", "The remaining notes are on the crystal's structure and ground state.", "The gap in r²SCAN is typically 20 to 30% too narrow, by our tests."], "caution": "Some of these results are doubtful; see the notes after them.", "structure": {"cell": {"a": 6.384, "b": 6.464, "c": 6.621, "alpha": 75.85, "beta": 60.99, "gamma": 60.75}, "sites": [["Sr", "1a", 0.0281, -0.0275, -0.0132], ["Ca", "1a", 0.8871, 0.4576, 0.4484], ["H", "1a", -0.1093, 0.5753, 0.9981], ["H", "1a", 0.1861, 0.4042, 0.9389], ["B", "1a", 0.3522, 0.9789, 0.3301], ["B", "1a", 0.3779, 0.5693, 0.439], ["B", "1a", 0.4911, 0.1296, 0.5397], ["B", "1a", 0.5918, 0.0258, 0.8785], ["B", "1a", 0.9554, 0.8992, 0.4814], ["O", "1a", 0.0365, 0.5427, 0.0333], ["O", "1a", 0.1063, 0.0323, 0.3193], ["O", "1a", 0.1312, 0.6404, 0.4551], ["O", "1a", 0.2855, 0.1394, 0.497], ["O", "1a", 0.3972, 0.109, 0.8036], ["O", "1a", 0.4733, 0.7298, 0.4053], ["O", "1a", 0.5402, 0.3427, 0.4697], ["O", "1a", 0.5494, 0.0113, 0.1018], ["O", "1a", 0.7475, 0.9305, 0.4293], ["O", "1a", 0.8524, 0.9661, 0.7203], ["Cl", "1a", 0.6253, 0.5113, 0.9138]], "relaxed_in": "r²SCAN", "starting_structure": "a calculated one from the Materials Project"}, "values": {"conductivity_W_per_m_K": null}, "ground_state": {"method": "r²SCAN", "program": "dft", "energy_above_hull_meV_per_atom": 0, "magnetic_order": "none"}, "notes_on_the_results": {"notes": ["The conductivity isn't settled, since the calculation gives its phonons a mean width of 12.4% of their frequencies, which is too wide for the method, whose limit is 8%. That width may be the method's error, since the crystal has stiff bonds, with phonons up to 3499 cm⁻¹, and where such bonds swing, as in a molecular ion, this method can overstate four-phonon scattering. Without four-phonon scattering, whose calculated rates are unsure once they are so high, the mean width would be 3.9%. The fitted force constants give no imaginary phonon.", "The solution itself came to 1.63 W/(m K), as a mean over directions. That and the figures below may be far off, and count as no values. In our tests, crystals that were too anharmonic mostly came out at 0.4 to 0.9 times their measured conductivities, but CuI at 4 times. The force constants were fitted to the forces in 296 randomly displaced supercells, with Born charges found by perturbation theory with r²SCAN.", "By direction, the solution came to 1.75 W/(m K) along a, 1.50 along b and 1.58 along c, and its principal values are 1.49, 1.54 and 1.85. The lowest lies 29° from b.", "The heat capacity is 3.13 MJ/(m³ K). In displacements as large as classical thermal motion's, the cubic forces are 17% of the harmonic ones. The strongest bonds set that figure, which says little of a loosely held atom. Over all the modes, most of which carry little heat, the phonons' widths are on average 12.4% of their frequencies, and would be 3.9% without four-phonon scattering. Four-phonon collisions make 31% of the scattering of those that carry the heat.", "Half of the heat is carried by phonons below 149 cm⁻¹, and nine tenths below 614, in a spectrum that reaches 3499 and whose widest gap runs from 1653 to 3435. Half is carried by free paths of over 0.96 nm, in modes that hold 4.3% of the heat capacity. Half is carried by phonons that are faster than 2.2 km/s, and half by those that live longer than 0.46 ps. These medians follow whichever modes still carry the heat, so more scattering can raise them.", "By frequency, in steps of 100 cm⁻¹ from zero, the shares of the heat are 41, 18, 15, 7, 6, 2, 4, 1, 2 and 2%, with 3% above 1000. By branch, counted from the lowest at each wavevector, the first 6 carry 6, 20, 7, 6, 5 and 2%, and the other 54 together 54%.", "These are the 8 modes with the largest shares of the heat on this mesh of 343 wavevectors, each with its number of equivalent wavevectors, its frequency, speed and lifetime, and their joint share: branch 2 at q = (0, 0, 1/7), ×2, 36 cm⁻¹, 4.2 km/s, 7.2 ps, 4.1%; branch 2 at q = (1/7, 0, 1/7), ×2, 42 cm⁻¹, 4.0 km/s, 6.9 ps, 3.7%; branch 2 at q = (1/7, 1/7, 1/7), ×2, 38 cm⁻¹, 3.7 km/s, 4.2 ps, 1.9%; branch 1 at q = (0, 1/7, 0), ×2, 25 cm⁻¹, 2.8 km/s, 6.5 ps, 1.7%; branch 2 at q = (0, 1/7, 0), ×2, 36 cm⁻¹, 3.8 km/s, 2.9 ps, 1.4%; branch 3 at q = (0, 1/7, 0), ×2, 54 cm⁻¹, 4.2 km/s, 2.1 ps, 1.2%; branch 4 at q = (1/7, 1/7, 1/7), ×2, 72 cm⁻¹, 4.6 km/s, 1.6 ps, 1.1%; branch 2 at q = (1/7, 0, 0), ×2, 37 cm⁻¹, 3.2 km/s, 2.4 ps, 0.8%. The modes nearest Γ also stand for the longer waves that the mesh misses, so their shares, and those of the lowest frequencies, depend on the mesh. The four-phonon rates are sampled at random, so the lifetime and share of a mode that is scattered mostly that way can be far off.", "It would be 25% higher without four-phonon scattering, 1% higher with one isotope of each element, and the same by relaxation times, which treat every collision as resisting the flow. Tunnelling between modes gives 61% of it, or 1.00 W/(m K), which is left out of the shares of the heat above. Our own correction for the longest sound waves, which phono3py's mesh samples poorly, gives 4% of the conductivity. In grains of 100 nm, whose walls scatter every phonon, it is 1.60 W/(m K), or 98% as much. That includes 1.00 W/(m K) of tunnelling, which was calculated again with the walls' scattering added to the modes' widths. Of the heat in those grains, tunnelling aside, half is carried below 161 cm⁻¹ and nine tenths below 618, and the lowest three branches carry 31%. With tunnelling, the conductivity within such a grain is 1.73 W/(m K) along a, 1.48 along b and 1.54 along c. Tunnelling isn't calculated again for the mean values without four-phonon scattering and with one isotope of each element, but is held at 1.00 W/(m K).", "By the fitted force constants, the lowest optical mode at Γ is 47 cm⁻¹, with 63% of its kinetic energy on Sr, 17% on Cl and 15% on O; and the lowest mode of the waves that double the cell, at q = (0, 0, 1/2), is 44 cm⁻¹, with 81% of its kinetic energy on Sr and 12% on Cl. A mode can be low because its atoms are heavy, so these shares needn't show which atom is held most loosely.", "At 600 K its phonons are strongly damped. Heat then also shifts their frequencies, which is left out, and can change the value by a third or more. The widths and the four-phonon share may be too high, and the conductivity too low, since the crystal has stiff bonds, with phonons up to 3499 cm⁻¹, and where such bonds swing, as in a molecular ion, this method can overstate four-phonon scattering. Hydrogen's zero-point motion is large, and its effect on the force constants is left out. In our test, r²SCAN gave LiH 1.5 times its measured conductivity, and NaH 3 times a pressed pellet's.", "A separate calculation of its harmonic spectrum, by frozen waves, found no imaginary mode at its own wavevectors.", "The remaining notes are on the crystal's structure and ground state.", "The crystal's relaxation moved far from the starting structure."]}, "run_times": {"this_property": ["Drawing of randomly displaced supercells: 6 s on 4 vCPUs (AMD EPYC).", "r²SCAN single point, 258 runs: from 5 s (80 atoms, 4 k-points) to 27 s (100 atoms, 2×2×2 k-mesh) on 16 vCPUs, summing to 40 min.", "r²SCAN single point, 42 runs: from 15 s to 24 s (both of those: 60 atoms, 4 k-points) on 4 vCPUs (Intel Xeon), summing to 13 min.", "r²SCAN DFPT permittivity and Born charges with their ground state (20 atoms, 4×4×4 k-mesh, further k-points of its own for the field's response): 19 s on 16 vCPUs (AMD EPYC).", "phono3py and FourPhonon, phonon Boltzmann transport with three-phonon scattering and randomly sampled four-phonon processes, after a fit of force constants to given forces (20 atoms, 343 three-phonon q-points): 72 min on 16 vCPUs (AMD EPYC).", "Together these used 31 vCPU-hours."]}}